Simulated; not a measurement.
{"formula": "PdTe", "space_group": "P6_3/mmc", "property": "surface energy and work function", "of": {"face": "(1 0 -1 1)", "termination": "half a plane of Pd, with Te at 1.28 Å beneath it as cut"}, "method": {"name": "r²SCAN on a slab", "program": "dft"}, "notes": ["The cut leaves half of one plane on each side, and a face that ends in a whole plane can have very different values.", "The cut breaks 17.6 Pd–Te (2.81 Å) and 3.5 Pd–Pd (2.87 Å) bonds per nm², for the two new faces together.", "The slab is bare and stoichiometric. A learned potential (PET-OMat) chose its cut and starting positions, from which r²SCAN relaxed it.", "The values leave out spin–orbit coupling."], "caution": "Some of these results are doubtful; see the notes after them.", "values": {"surface_energy_J_per_m2": null, "work_function_eV": null}, "structure": {"cell": {"a": 4.183, "c": 5.739}, "sites": [["Pd", "2a", 0, 0, 0], ["Te", "2c", "1/3", "2/3", 0.25]], "relaxed_in": "r²SCAN", "starting_structure": "a measured one from the Crystallography Open Database", "slab": {"atoms": 40, "thickness_A": 15.3, "surface_cell": {"a": 7.1, "b": 8.36, "gamma": 107.1}}}, "ground_state": {"method": "r²SCAN", "program": "dft", "energy_above_hull_meV_per_atom": 23, "magnetic_order": "none"}, "notes_on_the_results": {"notes": ["More than 3.5 Å below the face, neighbouring atoms move 0.7 Å against each other as the slab relaxes, so it may no longer be a piece of this crystal. So its figures are unreliable, and none is given as a value.", "The remaining notes are on the crystal's structure and ground state.", "Learned potentials relaxed some other structures of this formula and put them higher, and DFT didn't calculate them, so one may still be lower."], "on_the_method": {"known_error": "None applies, since it gives no value."}}, "run_times": {"this_property": ["The learned potential PET-OMat, first guess at the structure, which DFT may not use (4 atoms): 7 s on 4 vCPUs (AMD EPYC).", "The learned potential PET-OMat, screening and relaxations of candidate slabs, 3 runs (at most 112 atoms): from 17 s (1 face) to 2.2 min (13 faces) on 16 vCPUs, summing to 3.0 min.", "r²SCAN relaxation in a fixed cell, 3 runs (cell with vacuum): from 87 s (16 atoms, 63 k-points, 4 steps) to 14 min (40 atoms, 30 k-points, 14 steps) on 16 vCPUs, summing to 20 min.", "r²SCAN single point, 4 runs: from 25 s (8 atoms, 1,248 k-points) to 3.9 min (40 atoms, 56 k-points, cell with vacuum) on 16 vCPUs (Intel Xeon), summing to 7.0 min.", "r²SCAN single point, 2 runs: 31 s (4 atoms, 2,340 k-points) and 77 s (8 atoms, 1,232 k-points) on 4 vCPUs (AMD EPYC).", "Together these used 8.2 vCPU-hours.", "These runs were for 3 cuts of its faces together."]}}